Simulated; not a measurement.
{"formula": "Ag6Cl5F", "space_group": "C2/m", "property": "orbital make-up of the electronic states", "method": {"name": "r²SCAN, with Löwdin's projections of the states", "program": "our DFT code", "known_error": "In our tests on 61 crystals, our DFT code and VASP agreed within 0.05 eV on a centre and 1 point on a share nine times in ten, but another choice of orbitals often changes a share by 10 to 60% of itself, and typically moves a centre by 0.1 eV, or by 0.3 for an early metal's d and 0.7 for a metal's p."}, "notes": ["Our DFT code projects the states on free atoms' orbitals, made orthogonal by Löwdin's method, and our own script averages over energy, so counts and shares are approximate.", "A shell's centre is the mean energy of the middle 80% of its filled states, over all its element's atoms, and its marks are the means around their 10% and 90% points. Its count includes its share of the bonds, so a formally empty shell has one too.", "What a shell has below the lowest energy that is counted, as in the 2s bands of N, O and F, is left out, so its count can be short.", "Energies are from the valence-band top, and states are counted down to −12 eV. A shell may have gaps between its marks, so its centre is a mean and needn't be a level. Weight in a distant band can pull a mark far out, and the centre too.", "The shares of the highest filled and the lowest empty state are means over any states that are degenerate with them. Those within 0.3 eV can differ, since a flatter band nearby can outweigh that state.", "The remaining notes are on the crystal's structure and ground state.", "r²SCAN puts Cu's and Ag's filled d levels too high, so such a compound's gap is typically 1 to 2 eV too narrow, and can close."], "caution": "Some of these results are doubtful; see the notes after them.", "structure": {"cell": {"a": 6.676, "b": 11.513, "c": 6.659, "beta": 109.48}, "sites": [["Ag", "4i", 0.2713, 0, 0.7341], ["Ag", "8j", 0.2333, 0.3463, 0.7374], ["Cl", "2a", 0, 0, 0], ["Cl", "4g", 0, 0.3329, 0], ["Cl", "4h", 0, 0.1676, 0.5], ["F", "2d", 0, 0.5, 0.5]], "relaxed_in": "r²SCAN", "starting_structure": "a calculated one from the Alexandria database"}, "values": {"filled_shells": {"Ag 4d": {"electrons_per_atom": 9.9, "centre_eV": -2.15, "lower_mark_eV": -4.0, "upper_mark_eV": -1.0}, "Cl 3p": {"electrons_per_atom": 5.6, "centre_eV": -3.46, "lower_mark_eV": -4.9, "upper_mark_eV": -0.8}, "F 2p": {"electrons_per_atom": 5.7, "centre_eV": -3.89, "lower_mark_eV": -4.8, "upper_mark_eV": -1.3}}, "shares_within_0.3_eV_of_the_valence_band_top_percent": {"Ag 4d": 53, "Cl 3p": 44, "F 2p": 2, "the rest": 1}, "shares_within_0.3_eV_of_the_conduction_band_bottom_percent": {"Cl 3p": 4, "Ag 4d": 1, "the rest": 95}, "shares_of_the_highest_filled_state_percent": {"Ag 4d": 51, "Cl 3p": 49}, "shares_of_the_lowest_empty_state_percent": {"Ag 4d": 1, "Cl 3p": 1, "the rest": 99}}, "ground_state": {"method": "r²SCAN", "program": "our DFT code", "energy_above_hull_meV_per_atom": 4, "magnetic_order": "none"}, "notes_on_the_results": {"notes": ["The rest of the states lies in shells that aren't named, such as most elements' outer s, or in no orbital, as between the atoms. At the conduction-band bottom it is so large that the named shells are a poor description. Most metals' empty p shells aren't projected on, so their neighbours' counts and shares take in part of that weight."]}, "run_times": {"this_property": ["Our DFT code, r²SCAN single point with density of states (12 atoms, 100 k-points, 900-point k-mesh for the density of states): 32 s on 16 vCPUs (Intel Xeon)."]}}